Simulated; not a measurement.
{"formula": "C8H13ClN4O3", "space_group": "C2", "property": "effective masses", "method": {"name": "r²SCAN+rVV10 without spin–orbit coupling or phonons, as the bare bands' conductivity masses, averaged over each edge's carriers at 300 K", "program": "The DFT code and BoltzTraP2 26.3.1"}, "notes": ["A carrier's mass is the harmonic mean over directions.", "The distance to the next band is the least at one k-point, among the states within 0.1 eV of the edge.", "A density-of-states mass gives the effective density of states at 300 K, and can lie under the conductivity mass where a band isn't parabolic.", "Values are capped at 50 mₑ. A heavier mass is only rough, and the interpolation's noise can make it far too light.", "Coordinates of k are in the reciprocal axes of the conventional cell.", "The remaining notes are on the crystal's structure and ground state.", "In a crystal of molecules, the gap in r²SCAN+rVV10 was typically 35 to 45% narrower than by G₀W₀ in our tests."], "caution": "Some of these results are doubtful; see the notes after them.", "values": {"electron_mass_mₑ": 21, "electron_masses_by_direction_mₑ": {"at 11° from a": 10, "along b": 39, "at 11° from the normal to the ab plane": "over 50"}, "electron_density_of_states_mass_mₑ": 14, "effective_density_of_conduction_states_at_300_K_per_cm3": 1.3e+21, "conduction_bottom_at": "zone-boundary point k = (1, 0, 0)", "distance_to_the_next_conduction_band_eV": 0.0, "hole_mass_mₑ": 30, "hole_masses_by_direction_mₑ": {"at 10° from c": 19, "at 10° from the normal to the bc plane": 26, "along b": "over 50"}, "hole_density_of_states_mass_mₑ": 17, "effective_density_of_valence_states_at_300_K_per_cm3": 1.8e+21, "valence_top_at": "zone-boundary point k = (1, 0, 0)", "distance_to_the_next_valence_band_eV": 0.0}, "structure": {"cell": {"a": 16.655, "b": 6.795, "c": 9.593, "beta": 107.99}, "sites": [["C", "4c", 0.0186, 0, 0.2095], ["C", "4c", 0.097, 0.9935, 0.3434], ["C", "4c", 0.1038, 0.4737, 0.2336], ["C", "4c", 0.124, 0.5139, 0.4698], ["C", "4c", 0.1299, 0.0885, 0.8434], ["C", "4c", 0.1881, 0.4552, 0.3045], ["C", "4c", 0.1998, 0.1249, 0.7739], ["C", "4c", 0.2416, 0.9285, 0.7574], ["H", "4c", 0.0087, 0.8559, 0.1555], ["H", "4c", 0.0014, 0.5309, 0.3113], ["H", "4c", 0.0302, 0.1032, 0.1303], ["H", "4c", 0.0459, 0.0609, 0.638], ["H", "4c", 0.0692, 0.466, 0.1186], ["H", "4c", 0.1133, 0.5372, 0.5742], ["H", "4c", 0.1738, 0.1916, 0.6661], ["H", "4c", 0.1927, 0.8343, 0.6874], ["H", "4c", 0.197, 0.8185, 0.1869], ["H", "4c", 0.2031, 0.7028, 0.0339], ["H", "4c", 0.2298, 0.3851, 0.8876], ["H", "4c", 0.2337, 0.3551, 0.1367], ["H", "4c", 0.2571, 0.4666, 0.5395], ["O", "4c", 0.0916, 0.0463, 0.4642], ["O", "4c", 0.1463, 0.0838, 0.9778], ["O", "4c", 0.1648, 0.9334, 0.3219], ["N", "4c", 0.0538, 0.0568, 0.7475], ["N", "4c", 0.0657, 0.5102, 0.3387], ["N", "4c", 0.1989, 0.4811, 0.4516], ["N", "4c", 0.238, 0.764, 0.1328], ["Cl", "4c", 0.1172, 0.5687, 0.8412]], "relaxed_in": "r²SCAN+rVV10", "starting_structure": "a measured one from the Crystallography Open Database"}, "ground_state": {"method": "r²SCAN+rVV10", "program": "dft", "energy_above_hull_meV_per_atom": 147, "magnetic_order": "none"}, "notes_on_the_results": {"notes": ["Electrons, whose edge lies at the zone-boundary point k = (1, 0, 0): 10.3 mₑ at 11° from a, 39.1 along b and 54 at 11° from the normal to the ab plane, with a harmonic mean of 21.2. Their density-of-states mass, with all bands and valleys, is 13.9 mₑ. At the edge's own wavevector, the next band lies 0.12 eV higher. Among the states within 0.1 eV of the edge, that vertical distance falls to zero.", "Holes, whose edge lies at the zone-boundary point k = (1, 0, 0): 19.2 mₑ at 10° from c, 25.7 at 10° from the normal to the bc plane and 130 along b, with a harmonic mean of 30.4. Their density-of-states mass, with all bands and valleys, is 17.0 mₑ. At the edge's own wavevector, the next band lies 0.10 eV lower. Among the states within 0.1 eV of the edge, that vertical distance falls to zero.", "HSE06 puts the valence top at Γ, so the holes' masses may differ from these."], "on_the_method": {"known_error": "We have no test on crystals of molecules or on bands as narrow as its electrons' and holes', whose masses depend strongly on the functional, and whose real carriers often hop as small polarons."}}, "run_times": {"this_property": ["r²SCAN+rVV10 single point with band energies, 5 runs (58 atoms, 30 k-points): from 9 s (bands at 1 k-point) to 2.3 min (bands at 320 k-points) on 16 vCPUs, summing to 5.8 min.", "BoltzTraP2, band interpolation and Boltzmann transport (58 atoms, 9 bands, 75 irreducible k-points): 4 s on 4 vCPUs (AMD EPYC).", "Together these used 93 vCPU-minutes."]}}